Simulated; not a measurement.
{"formula": "Pd8Au2Sn", "space_group": "C2/m", "property": "electric field gradients and quadrupole couplings", "method": {"name": "r²SCAN", "program": "our DFT code", "known_error": "These runs use's own PAW data, which differ from the ground state's."}, "notes": ["The gradients are for atoms at rest. Vzz is the tensor's principal value of largest size. A coupling is the size of eQVzz/h, for the isotope's tabulated quadrupole moment Q (Stone, IAEA, INDC(NDS)-0833, 2021). A site's number counts its element's sites in the structure's order.", "Spin–orbit coupling is left out, which can move the gradients at and beside Au and Sn. In our tests it moved some heavy elements' by next to nothing, and Bi's in Bi₂Se₃ by over half."], "caution": "Some of these results are doubtful; see the notes after them.", "structure": {"cell": {"a": 14.253, "b": 4.02, "c": 6.27, "beta": 105.4}, "sites": [["Pd", "4i", 0.0893, 0, 0.451], ["Pd", "4i", 0.1798, 0, 0.9084], ["Pd", "4i", 0.3647, 0, 0.8224], ["Pd", "4i", 0.4557, 0, 0.2743], ["Au", "4i", 0.2741, 0, 0.361], ["Sn", "2a", 0, 0, 0]], "relaxed_in": "r²SCAN", "starting_structure": "a guess, made by putting other elements into another crystal's structure, and relaxing or resizing it with learned potentials"}, "values": {"sites": {"Pd1": {"Vzz_1e21_V_per_m2": 2.51, "asymmetry": 0.45, "isotope": "105Pd", "quadrupole_coupling_size_MHz": 40.0, "highest_NQR_line_MHz": 11.6}, "Pd2": {"Vzz_1e21_V_per_m2": 2.78, "asymmetry": 0.36, "isotope": "105Pd", "quadrupole_coupling_size_MHz": 44.3, "highest_NQR_line_MHz": 13.0}, "Pd3": {"Vzz_1e21_V_per_m2": -4.26, "asymmetry": 0.2, "isotope": "105Pd", "quadrupole_coupling_size_MHz": 68.1, "highest_NQR_line_MHz": 20.3}, "Pd4": {"Vzz_1e21_V_per_m2": -3.75, "asymmetry": 0.24, "isotope": "105Pd", "quadrupole_coupling_size_MHz": 59.8, "highest_NQR_line_MHz": 17.8}, "Au": {"Vzz_1e21_V_per_m2": 0.86, "asymmetry": 0.85, "Vzz_axis": "along b", "isotope": "197Au", "quadrupole_coupling_size_MHz": 11.3, "highest_NQR_line_MHz": 6.31}, "Sn": {"Vzz_1e21_V_per_m2": 2.78, "asymmetry": 0.38}}}, "ground_state": {"method": "r²SCAN", "program": "our DFT code", "energy_above_hull_meV_per_atom": 0, "magnetic_order": "none"}, "notes_on_the_results": {"notes": ["At Au, a coarser mesh of k-points changes the gradient by 22%.", "By Löwdin's projections in our DFT code, Au's d orbitals hold 9.72 electrons, and dxy + dx²−y² − (dxz + dyz)/2 − dz² is 0.00, with z along the axis of Vzz. These counts move charge from anions to cations, so they compare only between sites with like neighbours, and to about 0.03 electron. A positive imbalance makes Vzz more positive, but uneven p orbitals, which aren't counted, often outweigh it.", "The gradient at Pd1, Pd2, Pd3 and Pd4 is what is left of large parts that cancel. In our repeats of gradients over 0.3 × 10²¹ V/m² that passed our other checks, our DFT code's and VASP's sizes differed by over a quarter at 3 of 36 sites of Pd.", "The gradient at Au is less sure than the known error says. Those of linear gold(I) were 11 to 38% too small, and those of square-planar gold(III) up to 1.9 mm/s off, most of all where the measured one is near zero.", "At Pd1, Pd2, Pd3, Pd4 and Sn, a coarser mesh of k-points may change the gradient by up to a quarter, or by 0.04 × 10²¹ V/m² where it is small.", "Where the asymmetry is near 1, Vzz's sign and axis say little."]}, "run_times": {"this_property": ["Our DFT code, r²SCAN single point with electric field gradients (11 atoms, 1,250 k-points): 38 s on 16 vCPUs (Intel Xeon).", "Our DFT code, r²SCAN single point with electric field gradients on a coarser k-mesh as a check (11 atoms, 576 k-points): 1.8 min on 4 vCPUs (Intel Xeon).", "Our DFT code, r²SCAN single point (11 atoms, 576 k-points): 28 s on 16 vCPUs (AMD EPYC).", "Together these used 25 vCPU-minutes."]}}